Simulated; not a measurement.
{"formula": "TlSn2Br5", "space_group": "I4/mcm", "property": "Seebeck coefficient against doping and temperature", "of": {"carriers": "electrons"}, "method": {"name": "Boltzmann equation at a constant relaxation time, on HSE06's bands with spin–orbit coupling, as our own script fitted them to its levels and r²SCAN's", "program": "The DFT code and BoltzTraP2 26.3.1", "known_error": "In our only tests with gaps over 1 eV in r²SCAN, on three oxides and TiCoSb, whose gaps reach 2.2 eV, it fell short of all 14 measured coefficients, typically by a third."}, "notes": ["BoltzTraP2 interpolated the bands from 202 k-points that symmetry leaves distinct, and misses further points near the edges by about 1 meV.", "Each mass is that of one parabolic band with as many electrons and the same conductivity or Seebeck coefficient.", "While one sign of carrier conducts, the coefficient depends on how the relaxation time changes with energy, and not on its length. The second set of values has scattering in proportion to the density of states, which in doped crystals missed measurements by more, nearly always falling short, and sometimes had the wrong sign.", "Doping only moves the Fermi level in the static crystal's bands, which is crude at 10²¹ per cm³. Phonon drag and polarons are left out, and whether the crystal can be so doped or so heated isn't calculated.", "The remaining notes are on the crystal's structure and ground state.", "Without spin–orbit coupling, the gap in r²SCAN+rVV10 of a halide of Tl or Pb is typically about 10% too narrow."], "caution": "Some of these results are doubtful; see the notes after them.", "structure": {"cell": {"a": 8.291, "c": 14.249}, "sites": [["Tl", "4a", 0, 0, 0.25], ["Sn", "8h", 0.1749, 0.6749, 0], ["Br", "4c", 0, 0, 0], ["Br", "16l", 0.1604, 0.6604, 0.3606]], "relaxed_in": "r²SCAN+rVV10", "starting_structure": "a calculated one from the Materials Project"}, "values": {"net_doping_per_cm3": [1e+18, 1e+19, 1e+20, 1e+21], "seebeck_coefficient_microvolt_per_K": {"300 K": [-492, -294, -107, -44], "600 K": [-573, -376, -188, -77], "900 K": [-638, -440, -250, -105]}, "seebeck_coefficient_with_scattering_by_density_of_states_microvolt_per_K": {"300 K": [-465, -270, -84, -10], "600 K": [-528, -329, -133, -11], "900 K": [-572, -374, -178, -35]}, "seebeck_coefficient_by_axis_microvolt_per_K": {"a": {"300 K": [-492, -294, -107, -43], "600 K": [-572, -375, -187, -76], "900 K": [-636, -438, -248, -104]}, "c": {"300 K": [-448, -259, -273, -84], "600 K": [-813, -617, -421, -127], "900 K": [-808, -609, -402, -157]}}, "conductivity_over_relaxation_time_1e18_per_ohm_m_s": {"300 K": [0.061, 0.6, 5.5, 33], "600 K": [0.051, 0.51, 4.7, 30], "900 K": [0.042, 0.42, 3.9, 28]}, "conductivity_over_relaxation_time_by_axis_1e18_per_ohm_m_s": {"a": {"300 K": [0.091, 0.9, 8.3, 47], "600 K": [0.076, 0.76, 7.0, 44], "900 K": [0.062, 0.62, 5.8, 41]}, "c": {"300 K": [0.00024, 0.0022, 0.013, 3.0], "600 K": [0.00059, 0.0061, 0.079, 2.7], "900 K": [0.0013, 0.013, 0.15, 2.5]}}, "fermi_level_above_the_conduction_band_bottom_eV": {"300 K": [-0.09, -0.03, 0.06, 0.27], "600 K": [-0.23, -0.11, 0.03, 0.26], "900 K": [-0.4, -0.22, -0.03, 0.23]}, "conductivity_mass_in_electron_masses": {"300 K": [0.46, 0.47, 0.51, 0.86], "600 K": [0.55, 0.56, 0.6, 0.92], "900 K": [0.67, 0.68, 0.71, 1.0]}, "seebeck_mass_in_electron_masses": {"300 K": [0.99, 0.97, 0.84, 1.5], "600 K": [0.93, 0.93, 0.93, 1.3], "900 K": [1.0, 1.0, 1.1, 1.3]}, "highest_power_factor_over_relaxation_time_1e10_W_per_m_K2_s": {"300 K": 7.4, "600 K": 19, "900 K": 33}, "doping_at_that_power_factor_per_cm3": {"300 K": 4e+19, "600 K": 7e+20, "900 K": 6e+20}, "seebeck_coefficient_at_that_power_factor_microvolt_per_K": {"300 K": -169, "600 K": -92, "900 K": -136}, "with_a_coefficient_of_at_least_100_microvolt_per_K": {"highest_power_factor_over_relaxation_time_1e10_W_per_m_K2_s": {"600 K": 19}, "doping_at_that_power_factor_per_cm3": {"600 K": 5e+20}, "seebeck_coefficient_at_that_power_factor_microvolt_per_K": {"600 K": -101}}, "gap_of_these_bands_eV": 2.92}, "ground_state": {"method": "r²SCAN+rVV10", "program": "dft", "energy_above_hull_meV_per_atom": 0, "magnetic_order": "none"}, "notes_on_the_results": {"notes": ["The bands are r²SCAN's, corrected by a fit to HSE06's own levels at 34 k-points. Near the edges the fit misses a point that is left out of it by about 1 meV, on average.", "The bands have a gap of 2.92 eV, against a gap of 2.47 eV in r²SCAN with spin–orbit coupling.", "Within 0.3 eV of their bottom, the conduction bands have minima at the zone-boundary point k = (0, 0, 1) (one valley). Here k is in the reciprocal axes of the conventional cell. Valleys with a barrier of under 15 meV between them count as one.", "The values without an axis are for grains of all orientations side by side. It can conduct under 5% as well along c as it does at best, so the coefficient there is of little use.", "The highest power factor is sought among the dopings of 10¹⁷ to 10²¹ per cm³ that give the coefficient the carriers' own sign, and leave the Fermi level within 0.5 eV of the gap. At 600 K its coefficient is under 100 μV/K in size, so the carriers' own conduction of heat would leave a poor thermoelectric."]}, "run_times": {"this_property": ["r²SCAN single point, 2 runs (16 atoms): 7 s (3×3×3 k-mesh) and 11 s (75 k-points) on 4 vCPUs (AMD EPYC).", "r²SCAN single point with band energies (16 atoms, 3×3×3 k-mesh, bands at 38 k-points): 9 s on 16 vCPUs (AMD EPYC).", "r²SCAN single point with band energies (16 atoms, 3×3×3 k-mesh, bands at 20 k-points): 12 s on 4 vCPUs (AMD EPYC).", "r²SCAN+SOC single point with band energies, 7 runs (16 atoms, 3×3×3 k-mesh): from 8 s (bands at 4 k-points) to 75 s (bands at 65 k-points) on 16 vCPUs, summing to 4.0 min.", "Gaussian-process model of a hybrid's correction to the bands, 3 runs: 1 to 2 s each on 4 vCPUs (AMD EPYC), summing to 5 s.", "HSE06+SOC single point with band energies, 2 runs (16 atoms, 2×2×2 k-mesh, light settings): 77 s (bands at 12 k-points) and 1.7 min (bands at 18 k-points) on 32 vCPUs (AMD EPYC).", "BoltzTraP2, band interpolation and Boltzmann transport (16 atoms, 14 bands, 202 irreducible k-points): 4 s on 4 vCPUs (AMD EPYC).", "BoltzTraP2, band interpolation and search for valleys (16 atoms, 14 bands, 202 irreducible k-points): 2 s on 4 vCPUs (AMD EPYC).", "Together these used 2.8 vCPU-hours."]}}